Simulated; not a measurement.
{"formula": "Cd2Ge2As3P", "space_group": "C2", "property": "spin–orbit splittings at the band edges", "method": {"name": "r²SCAN with spin–orbit coupling", "program": "dft", "known_error": "In our tests on 11 semiconductors with no atom heavier than tellurium, r²SCAN's split-off energies were typically 5% under the measured ones (in Carrier and Wei, arXiv:cond-mat/0403409), while its gaps are usually too narrow, and its spin splittings have had only one test against measurement (Sakano et al., arXiv:1205.3005)."}, "notes": ["The bands, and so the gap, were made self-consistent with spin–orbit coupling, with no atom moved.", "Coordinates of k are in the reciprocal axes of the conventional cell."], "caution": "Some of these results are doubtful; see the notes after them.", "structure": {"cell": {"a": 12.543, "b": 5.92, "c": 5.877, "beta": 117.45}, "sites": [["Cd", "4c", 0.1205, 0, 0.8615], ["Ge", "4c", 0.1236, 0.5127, 0.3783], ["As", "2a", 0, 0.2883, 0], ["As", "4c", 0.2503, 0.2605, 0.7241], ["P", "2b", 0, 0.7231, 0.5]], "relaxed_in": "r²SCAN+rVV10", "starting_structure": "a calculated one from the Open Quantum Materials Database"}, "values": {"r²SCAN_gap_without_the_coupling_eV": 0.45, "r²SCAN_gap_with_the_coupling_eV": 0.42, "valence_top_at": "near k = (0, 0.01, 0)", "conduction_bottom_at": "Γ", "valence_split_off_energy_eV": 0.26, "valence_spin_splitting_meV": 7, "valence_spin_splitting_coefficient_α_eV_Å": 0.48, "conduction_spin_splitting_meV": 0, "conduction_spin_splitting_coefficient_α_eV_Å": 0.37}, "ground_state": {"method": "r²SCAN+rVV10", "program": "dft", "energy_above_hull_meV_per_atom": 2, "magnetic_order": "none"}, "notes_on_the_results": {"notes": ["r²SCAN's gap with the coupling, 0.42 eV, is well under HSE06's with spin–orbit coupling, 0.79, which can make the spin splittings many times too large.", "Without the coupling, the valence edge at Γ has three levels within 258 meV. With it, the second pair of levels there lies 188 meV lower than the first, and the third 405 meV lower. That fits one threefold level which the crystal field has split, with a split-off energy of 257 meV, though the levels' orbitals weren't examined.", "Without the coupling, the conduction edge isn't a threefold level that lies clear of the other bands, so it gets no split-off energy.", "Spins at the valence edge: the band's two branches lie 6.9 meV apart. The edge lies 0.011 Å⁻¹ from Γ, where time reversal makes them meet, and 1.6 meV higher than the band there. Near Γ they part by 2αk, with a linear coefficient α of 0.48 eV Å roughly along [1 0 2], 0.31 along [0 1 0], and 0.07 at right angles to both. The spins mix Rashba's pattern with Dresselhaus's. Their component along any one axis makes up at most 68% of their squared length, with each direction of k weighted by its splitting squared.", "Spins at the conduction edge: the band's two branches lie within 1 meV of each other. Near Γ they part by 2αk, with a linear coefficient α of 0.37 eV Å roughly along [2 0 3], 0.19 roughly along [1 0 −3], and 0.06 at right angles to both. The spins circle round the point at right angles to k, in Rashba's pattern. Their component along any one axis makes up at most 78% of their squared length, with each direction of k weighted by its splitting squared.", "The remaining notes are on the crystal's structure and ground state.", "In r²SCAN+rVV10, a gap as narrow as this crystal's is often half the real one, or less."]}, "run_times": {"this_property": ["r²SCAN single point, 2 runs (8 atoms): 7 s (48 k-points) and 20 s (200 k-points) on 4 vCPUs (AMD EPYC).", "r²SCAN single point with band energies (8 atoms, 135 k-points, bands at 172 k-points): 17 s on 16 vCPUs (AMD EPYC).", "r²SCAN single point with band energies (8 atoms, 135 k-points, bands at 5 k-points): 14 s on 4 vCPUs (AMD EPYC).", "r²SCAN+SOC single point with band energies (8 atoms, 75 k-points, with a search for the band edges): 2.4 min on 16 vCPUs (AMD EPYC).", "Together these used 45 vCPU-minutes."]}}